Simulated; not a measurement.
{"formula": "NbFeB4", "space_group": "P6/mmm", "property": "optical response and colour of a metal", "method": {"name": "r²SCAN", "program": "dft", "known_error": "In our tests on 21 metals, its reflectance near 633 nm missed the measured one by 4 percentage points in the median, but by 19 to 28 in copper, TiN and AuAl₂, and in an earlier test by 38 in VN."}, "notes": ["The spectrum is that of independent particles, without local fields or spin–orbit coupling. The free electrons' damping isn't calculated, but taken as 0.1 eV. The transitions between bands are smeared by 0.1 eV, and their lifetimes, which would smooth peaks and dips, are left out.", "A reflectance is a flat surface's at normal incidence, and the colour is that of its mirror reflection in daylight. They and ε are means over polarisations. The film is free-standing and has that mean ε, and the sunlight is AM1.5G. The sphere is far smaller than the wavelength, and a value for a range is a mean over photon energy.", "These are the figures of the magnetic order that is given, and can change much with that order. The plasma energy and colour can be far off if the moments are false. Its magnetic order, with its orbitals, has less symmetry than the structure, and so adds to any difference between polarisations. Domains, or warmth, would average that part out.", "The lowest plasmon is taken as the first energy at which ε₁ rises through zero with an ε₂ under 2, or under 5 if that zero is sharp. The strongest peak of energy loss can lie far higher. Over 8 eV ε₁ often grazes zero, so the plasmon can be many eV wide, and another zero could have counted. Its energy hasn't been tested against measurement.", "The remaining notes are on the crystal's structure and ground state.", "r²SCAN puts the magnetic metals Cr, Fe and Co too low in energy beside many of their compounds, so one that has been made can seem unstable, most of all where that element is among its competing phases.", "r²SCAN can give a metal moments that are too large, or that the real one lacks, and can choose the wrong order."], "caution": "The crystal's structure or ground state is in some doubt; see the notes after the results.", "values": {"unscreened_plasma_energy_of_free_electrons_eV": 3.09, "polarisation_of_plasmon_and_onset": "along c", "lowest_plasmon_eV": 23.48, "interband_onset_eV": null, "reflectance_percent": {"450 nm": 54, "550 nm": 56, "633 nm": 57, "650 nm": 57}, "permittivity_at_633_nm": {"ε1": 4.1, "ε2": 29}, "interband_ε2": {"0.5 eV": 41, "0.75 eV": 43, "1 eV": 37, "1.25 eV": 38, "1.5 eV": 31, "2 eV": 28, "3 eV": 16, "5 eV": 7.8}, "colour_CIELAB": {"L*": 80, "a*": -1, "b*": 2, "C*": 2}, "sunlight_absorbed_by_an_opaque_piece_percent": 42, "daylight_through_a_10_nm_film_percent": 17, "width_of_hyperbolic_range_eV": null, "absorption_of_a_small_sphere_in_water_um2_per_um3": {"400 to 700 nm": 12, "700 to 1350 nm": 3.7}, "mean_interband_ε2_from_800_to_2500_nm": 38}, "structure": {"cell": {"a": 3.061, "c": 6.2}, "sites": [["Nb", "1a", 0, 0, 0], ["Fe", "1b", 0, 0, 0.5], ["B", "4h", "1/3", "2/3", 0.2684]], "relaxed_in": "r²SCAN", "starting_structure": "a calculated one from the Open Quantum Materials Database"}, "ground_state": {"method": "r²SCAN", "program": "dft", "energy_above_hull_meV_per_atom": 121, "magnetic_order": "antiferromagnetic"}, "notes_on_the_results": {"notes": ["The free electrons' plasma energy is 3.09 eV (3.0 across c and 3.2 along c). The plasmon is given for light polarised along c, where the crystal conducts best. That polarisation's ε₁ first rises through zero at 0.43 eV, but with an ε₂ of 56 that is too damped to count as a plasmon. The lowest zero that is sharp, or has little loss, is the plasmon at 23.48 eV.", "For light polarised along c, the ε₂ of the transitions between bands is already over 1 at 0.3 eV, the lowest energy that is looked at, so no onset is given. A clear window, in which it stays under 1 just above the plasmon, is looked for only where the plasmon lies under 5 eV.", "At 633 nm, depending on the polarisation, the reflectance runs from 53 to 61%, a contrast of 7 points by the unrounded values.", "The absorption of a small sphere of it in water has no strong, clear peak between 0.5 and 5 eV, but rises to 44 μm² per μm³ by 5 eV. The sphere's plasmon needs ε₁ near −3.5 and a small ε₂.", "From 2.06 eV to 4.85 eV, ε₁ is negative for one polarisation and positive for another, and that is the widest of several such stretches. But to count as hyperbolic it has to be larger in size than ε₂ in both, and no such range is 0.05 eV wide. Within that stretch it comes nearest at 2.45 eV, where ε is −0.01 + 22i across c and −1.9 + 31i along c.", "The order of its spins splits polarisations that the structure makes alike, so its contrast between polarisations and any hyperbolic range may owe something to that order, and aren't given as values.", "The remaining notes are on the crystal's structure and ground state.", "In its magnetic order, a distortion strains the crystal by up to 0.6%, which is averaged out in the structure that is given."]}, "run_times": {"this_property": ["r²SCAN single point with independent-particle optics (12 atoms, 1,024 k-points, 100 bands, k·p interpolation between the k-points, spin-polarised): 2.1 min on 16 vCPUs (Intel Xeon)."]}}